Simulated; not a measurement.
{"formula": "Li3ScCd4", "space_group": "P4/mmm", "property": "electric field gradients and quadrupole couplings", "method": {"name": "r²SCAN", "program": "dft", "known_error": "In our tests on 74 crystals, none a known magnet or with a U, 83 quadrupole couplings lay typically 10% from the measured ones, but small ones can be far off, and in four salts with nearly degenerate d orbitals Fe's Mössbauer splittings were mostly 1.6 to 3 times too large."}, "notes": ["The gradients are for atoms at rest. Vzz is the tensor's principal value of largest size. A coupling is the size of eQVzz/h, for the isotope's tabulated quadrupole moment Q (Stone, IAEA, INDC(NDS)-0833, 2021). A site's number counts its element's sites in the structure's order.", "The gradients are those of the magnetic state, whose order, uneven filling of the orbitals or slight distortion can give a site a gradient or an asymmetry that the structure's symmetry forbids. Where it makes a site's atoms differ, the largest is given. An NQR line leaves out the hyperfine field of that order, which would split it."], "caution": "Some of these results are doubtful; see the notes after them.", "values": {"sites": {"Li1": {"Vzz_1e21_V_per_m2": 0.0}, "Li2": {"Vzz_1e21_V_per_m2": 0.0}, "Sc": {"Vzz_1e21_V_per_m2": 0.76, "asymmetry": 0.0, "Vzz_axis": "along c", "isotope": "45Sc", "quadrupole_coupling_size_MHz": 4.06, "highest_NQR_line_MHz": 0.871}, "Cd1": {"Vzz_1e21_V_per_m2": -1.38, "asymmetry": 0.0}, "Cd2": {"Vzz_1e21_V_per_m2": -1.13, "asymmetry": 0.0}}}, "structure": {"cell": {"a": 3.29, "c": 13.916}, "sites": [["Li", "1a", 0, 0, 0], ["Li", "2g", 0, 0, 0.2379], ["Sc", "1b", 0, 0, 0.5], ["Cd", "2h", 0.5, 0.5, 0.119], ["Cd", "2h", 0.5, 0.5, 0.3556]], "relaxed_in": "r²SCAN", "starting_structure": "a calculated one from the Alexandria database"}, "ground_state": {"method": "r²SCAN", "program": "dft", "energy_above_hull_meV_per_atom": 21, "magnetic_order": "ferromagnetic", "kind_of_order_is_decided_in_this_method": false}, "notes_on_the_results": {"notes": ["At Sc, a coarser mesh of k-points changes the gradient by 6%.", "At Li1 and Li2, Vzz is under 0.005 in size, and is counted as zero.", "At Cd1 and Cd2, a coarser mesh of k-points may change the gradient by up to a quarter, or by 0.04 × 10²¹ V/m² where it is small.", "The remaining notes are on the crystal's structure and ground state.", "The magnetic order is undecided, since the lowest states are too close to rank with confidence. DFT often gives a metal weak moments that the real one lacks, so this one's may not be real."]}, "run_times": {"this_property": ["r²SCAN single point with electric field gradients, 2 runs (8 atoms, spin-polarised): 31 s (1,176 k-points) and 83 s (2,592 k-points) on 16 vCPUs (Intel Xeon)."]}}